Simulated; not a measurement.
{"material": "amorphous SiO₂/largely crystalline HfO₂ with an oxide layer of 75% Tb and 25% Sc", "family": "dipole layers between amorphous silica and largely crystalline hafnia", "design": {"dopant": "Sc", "codopant": "Tb", "share": 75}, "added_cations_1e14_per_cm2": {"Sc": 1.81, "Tb": 5.44}, "method": "Learned potentials made this structure. NEP89 quenched the two films, and PET-MAD relaxed them, and then, with every mass set to 25 u, melted the middle of the stack at 5000 K, held it at 3200 K for 4.5 ps, cooled it to 1400 K in 9 ps and then to 100 K, and relaxed it. r²SCAN in our DFT code at 500 eV (PAW, Γ point, dipole correction) then relaxed it for up to 12 steps, towards 0.12 eV/Å. Atoms tagged 0 stayed where the potentials put them, and those tagged 2 moved as one body. The undoped stacks' and crystalline oxides' values were calculated beforehand in our DFT code, with the same PAW files. A threshold shift is the vacuum step of a blank, which is the same stack with a layer of HfO₂, less this stack's. The learned potential is poor for open 4f shells, so it melted Y in place of Tb, and only the DFT relaxation tells the two apart. There Tb is trivalent, with its 4f electrons held in the core, so their levels are left out of the gap.", "check_against_measurements": "This method missed its check: for six elements, differences between mean shifts were 0.32 V off, where 0.25 was allowed and predicting no change gives 0.44. That supports a large change's direction, and not its size. The other quantities are unchecked. Measured with Sc alone, in other stacks: −0.05 V for a whole film of its oxide, with fixed charge taken out (Adachi et al., ECS Transactions 11(4), 157, 2007). No measured shift was compared for Tb.", "limits": "There is no silicon channel, gate metal or fixed charge, and the layer was put at the interface by hand. The potentials have no explicit long-range electrostatics. PET-MAD's energies favour large dipoles more than r²SCAN's do, so it probably exaggerates differences between layers. The slab's free faces can set its gap. The melt's height is fixed by an assumed volume for each oxide, which the added thickness mostly repeats.", "note": "This is one small glass. Its step scatters from glass to glass by 0.6 to 1.2 V, depending on the layer, so only the mean of many is a prediction. A state's shares are as our DFT code divides it among the atoms, and another division would give other shares.", "caution": "Some of these results are doubtful; see the notes after them.", "zero_of_the_shifts": "The blank only adds HfO₂ to HfO₂, which should shift nothing, yet its vacuum step lies 0.26 ± 0.05 V from that of the stack with no layer, for an unknown cause. So the zero of these shifts is unsure by about that much, and those from the blank were mostly more negative than the measured ones. This layer's mean shift is negative from the blank and positive from the stack with no layer, so the calculation doesn't show which way it moves a threshold.", "threshold_shift_of_all_cells_V": {"mean": -0.254, "standard_error": 0.078, "cells": 127, "mean_from_the_stack_with_no_layer": 0.014}, "r2SCAN": {"vacuum_step_hafnia_less_silica_eV": -0.709, "slab_gap_eV": 3.953, "highest_filled_state_shares": {"Si": 0.02, "O": 0.95, "Hf": 0.01, "Sc": 0.01, "Tb": 0.01}, "lowest_empty_state_shares": {"Si": 0.08, "O": 0.62, "Hf": 0.04, "Sc": 0.03, "Tb": 0.22}, "threshold_shift_V": -1.313, "largest_force_left_eV_per_angstrom": 1.31, "dopants": {"Sc": {"effective_coordination_number": 4.8, "oxygen_bond_angstrom": 2.083, "share_of_its_oxygens_on_Si": 0.5, "share_of_its_oxygens_on_Hf": 0.4}, "Tb": {"effective_coordination_number": 4.92, "oxygen_bond_angstrom": 2.259, "share_of_its_oxygens_on_Si": 0.45, "share_of_its_oxygens_on_Hf": 0.5}}, "Si_O_Si_bridges": 42, "oxygens_on_one_Si": 12, "O_O_bonds": 0}, "structure_from_the_learned_potentials": {"cell_angstrom": [10.5, 10.5, 29.0], "elements": "Si O O Si O O Si O O O O O O O O O O O Si Si O Si O O O O Si Si O O Si O O Si Si O Si O Si Si O O O O Si Si O O O O O O O Si Si O O O Si Si Si O O Si O O O Si O O O Si O Hf Hf O Hf O O O Hf O O Hf O O O O O O Hf Hf Hf O O O O Hf O Hf Hf O O Hf Hf O O Hf O Hf Hf O Hf O Hf O Hf O O O O O Hf O O Hf O O O Hf O O O O O O O O O O O Hf O Hf O Sc Tb O O Sc O O O O Tb O O Tb O Tb O Tb O Tb", "tags": "11011001011100100110111101100100010001010000011110010010001101101000101011122212211221222112121122221112122112222112111122112212112121122122111211111111111111111111", "positions_angstrom": [[5.111, 9.349, 11.075], [3.36, 6.585, 9.907], [6.627, 9.704, 5.435], [1.247, 2.422, 11.829], [7.832, 6.071, 12.364], [6.718, 4.893, 7.629], [4.509, 2.993, 8.342], [5.879, 2.94, 9.205], [7.6, 8.615, 7.727], [1.131, 1.1, 12.774], [5.695, 6.018, 10.854], [6.417, 8.997, 10.168], [5.556, 5.339, 5.292], [1.045, 4.351, 5.953], [4.057, 9.896, 9.959], [8.348, 3.036, 8.293], [1.243, 9.675, 5.566], [7.69, 4.546, 10.216], [2.996, 4.366, 13.456], [0.204, 8.68, 6.343], [5.594, 10.311, 12.25], [6.89, 9.162, 16.178], [1.36, 9.25, 13.797], [9.82, 6.179, 14.068], [4.457, 6.346, 7.412], [10.399, 2.64, 10.875], [4.218, 6.505, 11.291], [7.862, 9.688, 6.512], [9.864, 2.401, 6.256], [2.35, 5.02, 14.776], [4.021, 10.445, 8.452], [7.293, 3.114, 5.844], [2.915, 6.08, 5.319], [0.785, 2.15, 9.566], [3.371, 5.82, 8.474], [4.822, 3.277, 6.763], [7.117, 3.914, 8.873], [2.146, 2.044, 10.497], [1.555, 5.878, 6.208], [7.302, 5.962, 10.857], [3.652, 4.265, 8.892], [3.831, 10.454, 5.332], [1.917, 5.953, 7.79], [3.85, 1.557, 8.542], [6.113, 4.17, 6.291], [0.604, 10.041, 12.528], [7.989, 7.037, 9.863], [10.026, 3.657, 16.135], [7.4, 9.953, 17.53], [1.891, 1.73, 6.185], [5.171, 9.845, 7.47], [0.269, 0.751, 8.968], [8.015, 0.734, 7.001], [0.844, 2.901, 6.689], [8.579, 5.308, 13.589], [9.223, 9.119, 5.834], [2.683, 10.059, 7.616], [0.941, 3.118, 8.303], [0.019, 9.72, 9.406], [7.718, 8.539, 9.342], [2.395, 0.167, 6.13], [3.622, 5.565, 12.468], [7.45, 5.062, 14.831], [8.362, 2.306, 6.822], [0.755, 9.566, 10.926], [4.749, 7.971, 5.413], [0.517, 7.113, 5.951], [4.431, 6.442, 5.798], [8.963, 9.475, 9.782], [0.293, 8.938, 7.95], [1.728, 3.692, 12.645], [5.069, 9.499, 5.871], [7.924, 5.511, 17.921], [6.488, 2.171, 19.511], [9.102, 0.527, 18.261], [3.715, 9.184, 21.888], [4.832, 7.436, 22.177], [6.197, 0.433, 23.65], [9.548, 10.008, 13.024], [3.713, 5.69, 21.889], [4.83, 0.435, 22.175], [10.477, 2.142, 18.146], [9.942, 9.184, 18.357], [7.496, 9.178, 23.278], [3.715, 2.187, 21.887], [10.325, 7.3, 19.948], [8.965, 5.682, 21.889], [6.241, 2.179, 21.691], [8.64, 0.429, 23.7], [10.177, 7.637, 16.322], [9.169, 7.265, 18.087], [2.247, 9.183, 23.282], [1.298, 5.672, 19.601], [3.391, 3.937, 23.701], [10.456, 5.589, 18.016], [2.413, 3.941, 19.888], [8.64, 3.927, 23.699], [4.829, 3.938, 22.175], [8.644, 7.431, 23.706], [7.492, 2.178, 23.276], [3.735, 0.41, 18.25], [7.923, 2.303, 17.831], [2.418, 9.14, 17.801], [2.244, 2.185, 23.277], [3.775, 7.468, 18.312], [0.948, 3.936, 23.651], [8.966, 9.178, 21.888], [1.102, 9.162, 19.536], [7.658, 0.469, 19.77], [10.084, 7.43, 22.18], [10.08, 3.93, 22.176], [0.995, 9.174, 21.698], [7.495, 5.68, 23.278], [10.36, 0.483, 20.04], [6.407, 9.277, 19.544], [3.396, 7.438, 23.708], [1.313, 2.222, 19.668], [7.647, 3.909, 19.823], [3.214, 0.684, 16.08], [5.078, 0.456, 20.029], [6.243, 9.177, 21.694], [6.203, 7.431, 23.651], [3.898, 3.986, 18.285], [2.538, 2.367, 17.906], [6.198, 3.934, 23.649], [2.244, 5.686, 23.281], [2.338, 7.473, 19.782], [0.991, 2.179, 21.693], [5.128, 3.882, 19.936], [9.132, 3.893, 18.37], [6.242, 5.681, 21.693], [4.023, 7.363, 16.213], [0.992, 5.679, 21.695], [10.36, 3.924, 20.026], [8.964, 3.73, 13.391], [3.39, 0.437, 23.7], [8.964, 2.178, 21.885], [4.934, 9.235, 18.136], [0.953, 7.43, 23.656], [0.949, 0.435, 23.651], [7.016, 7.624, 16.648], [6.597, 5.749, 19.598], [5.112, 7.491, 20.046], [10.08, 0.43, 22.176], [5.184, 5.82, 18.187], [8.29, 3.196, 15.116], [1.09, 1.944, 16.214], [4.777, 3.999, 16.434], [10.148, 0.373, 16.182], [10.027, 9.183, 15.054], [2.644, 5.638, 17.993], [6.987, 1.771, 14.656], [5.562, 9.746, 15.391], [4.033, 3.193, 13.832], [5.767, 5.922, 16.047], [2.351, 0.418, 19.698], [7.614, 7.586, 19.473], [4.934, 2.098, 15.44], [8.015, 9.32, 14.995], [3.394, 9.15, 15.272], [5.11, 1.957, 17.972], [0.565, 5.663, 15.726], [4.4, 8.049, 11.811], [7.381, 0.1, 13.374]]}, "structure_after_r2SCAN": {"cell_angstrom": [10.5, 10.5, 29.0], "elements": "Si O O Si O O Si O O O O O O O O O O O Si Si O Si O O O O Si Si O O Si O O Si Si O Si O Si Si O O O O Si Si O O O O O O O Si Si O O O Si Si Si O O Si O O O Si O O O Si O Hf Hf O Hf O O O Hf O O Hf O O O O O O Hf Hf Hf O O O O Hf O Hf Hf O O Hf Hf O O Hf O Hf Hf O Hf O Hf O Hf O O O O O Hf O O Hf O O O Hf O O O O O O O O O O O Hf O Hf O Sc Tb O O Sc O O O O Tb O O Tb O Tb O Tb O Tb", "tags": "11011001011100100110111101100100010001010000011110010010001101101000101011122212211221222112121122221112122112222112111122112212112121122122111211111111111111111111", "positions_angstrom": [[5.084, 9.417, 11.098], [3.41, 6.589, 9.908], [6.627, 9.704, 5.435], [1.245, 2.554, 11.611], [8.01, 6.116, 12.29], [6.718, 4.893, 7.629], [4.509, 2.993, 8.342], [5.882, 2.935, 9.198], [7.6, 8.615, 7.727], [1.296, 1.347, 12.697], [5.702, 5.958, 11.002], [6.528, 9.246, 10.332], [5.556, 5.339, 5.292], [1.045, 4.351, 5.953], [4.064, 9.853, 9.928], [8.348, 3.036, 8.293], [1.243, 9.675, 5.566], [7.684, 4.535, 10.217], [3.071, 4.288, 13.135], [0.204, 8.68, 6.343], [5.238, 10.349, 12.408], [7.188, 9.624, 15.75], [1.596, 9.498, 13.482], [10.234, 6.296, 13.625], [4.457, 6.346, 7.412], [10.324, 2.663, 10.763], [4.234, 6.524, 11.307], [7.862, 9.688, 6.512], [9.864, 2.401, 6.256], [2.31, 4.507, 14.518], [4.021, 10.445, 8.452], [7.293, 3.114, 5.844], [2.915, 6.08, 5.319], [0.632, 2.086, 9.46], [3.371, 5.82, 8.474], [4.822, 3.277, 6.763], [7.117, 3.914, 8.873], [2.019, 1.895, 10.306], [1.555, 5.878, 6.208], [7.31, 5.942, 10.879], [3.652, 4.265, 8.892], [3.831, 10.454, 5.332], [1.917, 5.953, 7.79], [3.85, 1.557, 8.542], [6.113, 4.17, 6.291], [0.8, 10.279, 12.278], [7.762, 7.034, 9.776], [10.392, 4.277, 15.784], [7.784, 10.392, 17.064], [1.891, 1.73, 6.185], [5.171, 9.845, 7.47], [-0.026, 0.783, 8.803], [8.015, 0.734, 7.001], [0.844, 2.901, 6.689], [8.974, 5.352, 13.402], [9.223, 9.119, 5.834], [2.683, 10.059, 7.616], [0.941, 3.118, 8.303], [0.005, 9.75, 9.338], [7.684, 8.574, 9.359], [2.395, 0.167, 6.13], [3.62, 5.71, 12.543], [7.899, 5.098, 14.665], [8.362, 2.306, 6.822], [0.951, 9.75, 10.706], [4.749, 7.971, 5.413], [0.517, 7.113, 5.951], [4.431, 6.442, 5.798], [9.021, 9.344, 9.84], [0.293, 8.938, 7.95], [1.862, 3.936, 12.072], [5.069, 9.499, 5.871], [8.283, 6.131, 17.444], [6.785, 2.753, 18.905], [9.439, 1.118, 17.716], [4.026, 9.764, 21.276], [5.144, 8.016, 21.564], [6.509, 1.013, 23.037], [9.749, 10.281, 12.683], [4.025, 6.27, 21.276], [5.141, 1.015, 21.562], [10.832, 2.674, 17.605], [10.41, 9.825, 17.566], [7.807, 9.758, 22.665], [4.026, 2.767, 21.274], [10.658, 7.971, 19.356], [9.277, 6.262, 21.276], [6.553, 2.759, 21.078], [8.951, 1.009, 23.087], [10.353, 8.082, 15.742], [9.481, 7.858, 17.565], [2.559, 9.763, 22.669], [1.651, 6.252, 19.015], [3.702, 4.517, 23.088], [10.779, 6.213, 17.508], [2.75, 4.533, 19.234], [8.951, 4.507, 23.086], [5.141, 4.518, 21.562], [8.956, 8.011, 23.093], [7.804, 2.758, 22.663], [4.034, 0.926, 17.639], [8.26, 2.873, 17.149], [2.756, 9.694, 17.301], [2.556, 2.765, 22.664], [4.097, 8.04, 17.629], [1.26, 4.515, 23.038], [9.278, 9.758, 21.276], [1.45, 9.736, 18.939], [7.969, 1.089, 19.185], [10.395, 8.01, 21.568], [10.391, 4.51, 21.563], [1.307, 9.754, 21.085], [7.806, 6.26, 22.665], [10.671, 1.008, 19.453], [6.723, 9.852, 18.954], [3.708, 8.017, 23.095], [1.664, 2.787, 19.079], [7.937, 4.442, 19.209], [3.565, 1.091, 15.489], [5.381, 1.019, 19.412], [6.555, 9.757, 21.081], [6.514, 8.011, 23.038], [4.205, 4.556, 17.622], [2.905, 2.875, 17.326], [6.51, 4.514, 23.036], [2.556, 6.266, 22.668], [2.695, 8.004, 19.158], [1.303, 2.759, 21.08], [5.422, 4.463, 19.301], [9.478, 4.49, 17.787], [6.554, 6.26, 21.08], [4.295, 7.924, 15.475], [1.304, 6.259, 21.082], [10.697, 4.501, 19.438], [9.419, 3.808, 13.151], [3.702, 1.016, 23.087], [9.276, 2.758, 21.272], [5.288, 9.782, 17.501], [1.265, 8.01, 23.044], [1.26, 1.015, 23.038], [7.188, 8.086, 16.166], [6.883, 6.323, 18.977], [5.42, 8.031, 19.396], [10.392, 1.009, 21.563], [5.491, 6.338, 17.509], [8.797, 3.135, 14.9], [1.498, 2.61, 15.598], [4.981, 4.536, 15.73], [10.121, 1.285, 15.495], [10.28, 9.801, 14.783], [2.922, 6.203, 17.291], [7.295, 2.095, 14.054], [5.988, 10.346, 14.921], [4.128, 3.15, 13.269], [6.119, 6.362, 15.367], [2.677, 0.986, 19.125], [7.934, 8.182, 18.947], [5.33, 2.493, 14.969], [8.319, 9.716, 14.582], [3.917, 9.699, 14.306], [5.452, 2.501, 17.338], [0.998, 6.17, 15.323], [4.446, 8.07, 11.792], [7.496, 0.332, 12.935]]}, "notes_on_the_results": {"known_limit": "Where our DFT code holds a lanthanide's 4f shell in the core, it uses pslibrary's PAW files with an added f projector. That projector was set by agreement with VASP, so a repeat in VASP isn't wholly independent. "}, "run_times": ["melt and quench of 2 cells with the learned potential PET-MAD, 64 runs (164 atoms): 1,965 to 4,419 s each on 4 vCPUs (AMD EPYC, Intel Xeon).", "r²SCAN relaxation in our DFT code, 128 runs (164 atoms): 109 to 863 s each on 16 vCPUs (AMD EPYC, Intel Xeon).", "HSE06 single point in our DFT code, 4 runs (164 atoms): 542 to 845 s each on 16 vCPUs (AMD EPYC, Intel Xeon)."]}